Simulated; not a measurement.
{"formula": "Na3Cd2AsO6", "space_group": "C2/m", "property": "point defect", "of": {"defect": "F on O's site", "site": ["O", "8j", 0.2076, 0.3612, 0.7089]}, "method": {"name": "HSE06 supercell at one k-point, with the atoms held where r²SCAN left them after a search in PBEsol, and corrected for its size", "program": "VASP 6.6.1, with our DFT code for the band gap and the permittivities, and pydefect 0.10.1 for the correction"}, "notes": ["Charges from +1 to −1 were calculated, in a supercell of 72 atoms whose images lie 9.6 Å apart. There, at one mean-value k-point, away from Γ, VASP relaxed twelve defect structures with PBEsol, and then, with r²SCAN, the best at each charge that the defect held. A relaxation stops, often at its first step in the second functional, once it is predicted to gain under 4 meV more in the first or 8 meV in the second, and that gain is counted. One that runs out of steps may have up to 50 meV left. The size correction (after Kumagai and Oba) uses a static permittivity of 8.1 to 16.6 by axis. Of two sites it is on the one that is lowest at a charge of +1, by 0.18 eV in PBEsol. Its other charges were started only there, and on another site its levels may differ.", "Only the nearest neighbours are listed, so longer bonds may be left out.", "The remaining notes are on the crystal's structure and ground state.", "The gap of an oxide of Zn, Cd, In or tetravalent Sn in r²SCAN is often half the real one."], "caution": "Some of these results are doubtful; see the notes after them.", "values": {"host_band_gap_eV": 2.97, "stable_charges": null, "transition_levels": [{"charges": "+1/-1", "above_valence_band_eV": null, "below_conduction_band_eV": null}]}, "structure": {"cell": {"a": 5.585, "b": 9.633, "c": 5.664, "beta": 110.02}, "sites": [["Na", "2a", 0, 0, 0], ["Na", "4g", 0, 0.3356, 0], ["Cd", "4h", 0, 0.1672, 0.5], ["As", "2d", 0, 0.5, 0.5], ["O", "4i", 0.2926, 0, 0.6979], ["O", "8j", 0.2076, 0.3612, 0.7089]], "relaxed_in": "r²SCAN", "starting_structure": "a calculated one from the Open Quantum Materials Database"}, "ground_state": {"method": "r²SCAN", "program": "our DFT code", "energy_above_hull_meV_per_atom": 96, "magnetic_order": "none"}, "notes_on_the_results": {"notes": ["VASP then ran HSE06 on three of the defect's structures and on the perfect cell, with the atoms held. Those are the states that were stable in r²SCAN or might become so, and the hybrid hasn't tested any other charge. The valence-band top is the perfect cell's highest level, moved by r²SCAN's step from its k-point to the true top, and the gap of 3.0 eV is HSE06's by our DFT code.", "As the Fermi level rises through the gap, the defect's charge seems to go from +1 to −1. (+1/−1) isn't settled: at a charge of 0, the study in r²SCAN, with self-interaction taken out, traps its electron, and the hybrid binds it less than that study does, and by under 0.6 eV if at all, on a structure from that study. Whatever that state's energy, the charges +1 and −1 cross 2.92 eV above the valence-band top and 0.04 eV below the conduction-band bottom, so the donor level is at least that deep. The charge of −1 may not be stable at all, since the state at a charge of 0 may lie lower.", "Counting from the valence-band top, the study from r²SCAN's energies, in the same gap, has (+1/0) at 2.28 eV. That study's energy at a charge of 0 isn't plain r²SCAN's, whose self-interaction tends to spread a carrier. The trapped electron's energy is taken from its orbital, as calculated in the same structure without that carrier. Not all of that study's levels are settled.", "At a charge of +1, it has 3 Na at 2.20 to 2.23 Å and 2 Cd at 2.39 to 2.46 Å, where O had 1 As at 1.90 Å, 2 Cd at 2.30 to 2.34 Å and 3 Na at 2.31 to 2.67 Å (of which 1 As is now 2.70 Å away), and lies 0.5 Å off the site. At a charge of −1, it has 3 Na at 2.09 to 2.18 Å and 2 Cd at 2.48 to 2.54 Å, where O had 1 As at 1.90 Å, 2 Cd at 2.30 to 2.34 Å and 3 Na at 2.31 to 2.67 Å (of which 1 As is now 2.76 Å away), and lies 0.8 Å off the site.", "With self-interaction taken out, the study in r²SCAN traps an electron 0.68 eV from the conduction-band bottom, at a charge of 0. Methods can differ by half an eV or more on such a carrier, even on one structure.", "These further numbers aren't settled. A state at a charge of 0 isn't counted, since a carrier is bound less than in r²SCAN with its self-interaction taken out. If it is counted, then by HSE06's own states, at +1, 0 and −1, (+1/0) lies 0.12 eV inside the conduction band.", "No starting structure put a second electron into the first one's distortion, so a state with two may lie lower than any here, which would deepen its level or add one.", "HSE06 often makes so wide a gap too narrow, by a few tenths of an eV or, in the widest, by over 2 eV, so levels may lie further from one edge or both than is given, and one just inside the true gap may be missed."], "on_the_method": {"known_error": "Twenty donors' levels were 0.13 eV from measured ones on average, but the eight deeper than 0.1 eV were 0.3 off and the worst 1.2."}}, "run_times": {"this_property": ["Our DFT code, r²SCAN single point (12 atoms, 4×4×4 k-mesh): 8 s on 4 vCPUs (Intel Xeon).", "Our DFT code, HSE06 single point with band energies (12 atoms, 4×4×4 k-mesh, bands at 2 k-points): 63 s on 16 vCPUs (Intel Xeon).", "Our DFT code, r²SCAN single point with band energies (12 atoms, 135 k-points, bands at 4 k-points): 12 s on 4 vCPUs (Intel Xeon).", "Our DFT code, r²SCAN DFPT Γ-point phonons, permittivity and Born charges with their ground state (12 atoms, 96 k-points, further k-points of its own for the field's response): 64 s on 16 vCPUs (Intel Xeon).", "pydefect, finite-size charge corrections, 18 runs: 2 to 4 s each on 4 vCPUs (AMD EPYC), summing to 55 s.", "Its runs, timed or not, include those on the perfect crystal, and the semilocal search for the defect's structures."]}}